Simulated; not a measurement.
{"formula": "MgWO3(TeO3)", "space_group": "R3", "property": "one free layer's structure and bands, and the energy to peel it off the crystal", "method": {"name": "r²SCAN+rVV10", "program": "dft", "known_error": "In our tests its exfoliation energies lay within the wide scatter of measurements for three crystals and 35% under the one measurement for a fourth, the gaps of 11 monolayers were on average a fifth narrower than tunnelling spectra give on a substrate (which itself narrows them), and the ionisation energies of three dichalcogenides were within 0.15 eV of the usual values on a substrate, so that with the narrow gaps their affinities came out 0.4 to 0.6 eV too large, while wide-gap BN's ionisation energy was 1.5 eV too small."}, "notes": ["A layer's two faces differ, and the crystal's layers all point one way, so the free layer's energy includes that of the field across it, which the crystal lacks.", "The layer is polar, so its ionisation energies and affinities are for its lower face and then its upper one, by the heights in its structure.", "The layer's values leave out spin–orbit coupling, which can narrow a gap by several tenths of an eV, and move its edges, where they have W or Te states.", "The shortest contact between the crystal's layers is Te–O.", "The layer was relaxed with about 14 Å of vacuum between its images, keeping its symmetry, and wasn't tested for distortions or unstable vibrations. Its cell is converged to about 0.3% by its stress, with any steps made between relaxations in fixed cells.", "The space group and the ground state are the bulk crystal's, as are the sizes of the errors in the later notes, though their warnings about the method hold for the layer too.", "The remaining notes are on the crystal's structure and ground state.", "In a wide-gap oxide of Ti, V, Nb, Ta, Mo or W, the gap in r²SCAN+rVV10 is typically 0 to 15% below the measured edge of absorption, by our tests."], "caution": "Some of these results are doubtful; see the notes after them.", "structure": {"free_layer": {"layer_group_in_its_standard_setting": "p3", "cell": {"a": 5.234, "b": 5.234, "gamma": 120.0}, "columns": ["element", "x", "y", "height_Å"], "atoms": [["Mg", 0.0, 0.0, -0.527], ["W", 0.3333, 0.6667, -0.773], ["Te", 0.6667, 0.3333, 1.476], ["O", 0.0436, 0.696, -1.476], ["O", 0.304, 0.3476, -1.476], ["O", 0.6524, 0.9564, -1.476], ["O", 0.0024, 0.3473, 0.713], ["O", 0.345, 0.9976, 0.713], ["O", 0.6527, 0.655, 0.713]], "relaxed_in": "r²SCAN+rVV10"}, "bulk_crystal": {"cell": {"a": 5.171, "c": 16.137}, "sites": [["Mg", "3a", 0, 0, 0], ["W", "3a", 0, 0, 0.3065], ["Te", "3a", 0, 0, 0.7838], ["O", "9b", 0.003, 0.3542, 0.0609], ["O", "9b", 0.05, 0.7098, 0.9253]], "relaxed_in": "r²SCAN+rVV10", "starting_structure": "a calculated one from the Materials Project"}}, "values": {"exfoliation_energy_meV_per_Å2": 49.1, "exfoliation_energy_meV_per_atom": 126, "exfoliation_energy_without_relaxing_the_layer_meV_per_Å2": 74.6, "exfoliation_energy_from_a_better_stacking_meV_per_Å2": 63.1, "layer_band_gap_eV": 3.87, "layer_gap_is_direct": false, "layer_least_direct_gap_eV": 4.14, "layer_valence_top_at": "M", "layer_conduction_bottom_at": "Γ", "layer_ionisation_energy_eV": [9.31, 5.37], "layer_electron_affinity_eV": [5.44, 1.49], "layer_step_in_vacuum_level_eV": 3.94, "layer_magnetic_order": "none", "layer_thickness_between_outermost_nuclei_Å": 2.95, "layer_strain_when_freed_percent": 1.2, "layer_spacing_in_the_crystal_Å": 5.38, "shortest_contact_between_layers_Å": 2.81}, "ground_state": {"method": "r²SCAN+rVV10", "program": "dft", "energy_above_hull_meV_per_atom": 114, "magnetic_order": "none"}, "notes_on_the_results": {"notes": ["By an estimate from runs of rigid layers, the crystal would gain 14.0 meV/Å² by sliding its layers to another stacking.", "Where the edges lie is less sure than the gap, since other valleys may come close.", "The layer's gap in HSE06 isn't given, since that is set up only for a layer with a gap of its own whose two faces' vacuum levels differ by under 0.5 eV.", "In the DFT code's r²SCAN+rVV10, with no dipole correction, the layer's gap is 3.92 eV with spin–orbit coupling and 3.97 eV without. Without the dipole correction, the field of the layer's images can move both these results, so neither can be set against the 3.87 eV that it has with that correction.", "The gap with spin–orbit coupling isn't given as a value, since its run lacks a dipole correction.", "The remaining notes are on the crystal's structure and ground state.", "Learned potentials relaxed some other structures of this formula and put them higher, and DFT didn't calculate them, so one may still be lower."]}, "run_times": {"this_property": ["r²SCAN+rVV10 single point, 10 runs (9 atoms): from 7 s to 13 s (both of those: 5×5×5 k-mesh) on 4 vCPUs (AMD EPYC), summing to 83 s.", "r²SCAN+rVV10 relaxation in a fixed cell, 3 runs (9 atoms, 25 k-points, cell with vacuum): from 15 s (8 steps) to 16 s (7 steps) on 4 vCPUs (AMD EPYC), summing to 46 s.", "r²SCAN+rVV10 single point with band energies, 3 runs (9 atoms, 25 k-points, cell with vacuum): from 7 s (bands at 41 k-points) to 8 s (bands at 43 k-points) on 16 vCPUs (AMD EPYC), summing to 23 s.", "r²SCAN+rVV10 single point with band energies, 2 runs (9 atoms, 25 k-points, cell with vacuum): 12 s (bands at 19 k-points) and 15 s (bands at 33 k-points) on 4 vCPUs (AMD EPYC).", "r²SCAN+rVV10+SOC single point with band energies (9 atoms, 32 k-points, bands at 11 k-points, cell with vacuum): 11 s on 16 vCPUs (AMD EPYC).", "Together these used 19 vCPU-minutes."]}}